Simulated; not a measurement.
{"fragment": "CH3CH(CH2)CH3", "formula": "C4H9", "covered_by": "N*, 12 in the cell, or 8.2 a nm²", "abbreviations": {"CH3CH(CH2)CH3": "isobutyl, C4H9"}, "face": "θ-CuAl₂(001)", "about": "Part of a network of reactions for the thermal atomic layer deposition of CuAl2 on itself. The slab was cut from the crystal at rev-vdW-DF2's lattice (a = 6.044, c = 4.870 Å), and is 7.1 Å thick, with its lowest 55% of atoms held and Al outermost. In rev-vdW-DF2 it had the lowest surface energy of 29 endings of 9 low-index faces that aren't polar, each in its smallest cell, at chemical potentials midway between those of the film's equilibria with its two neighbouring solids. In rev-vdW-DF2's tests of this slab with Cl, CO and an adatom, a finer k-mesh than the energies' moved an energy of adsorption by up to 0.07 eV (5.8%), a wider cell (where the site was the same) by 0.02 eV (1.8%), and more held layers by 0.10 eV (8.0%), where the percentages are of those energies' mean size. The film is taken to be this form of the crystal, though it may grow in another, or be amorphous.", "method": "Plane-wave PAW DFT in our DFT code. rev-vdW-DF2 made the structures and vibrations, from starts that learned potentials proposed, and r²SCAN+rVV10, optB88-vdW and RPBE are single points on those structures. optB88-vdW is close kin to rev-vdW-DF2, so their agreement shows little. RPBE has no dispersion, so it binds large fragments too weakly, to the slab and to each other. A star marks what is adsorbed. Energies are electronic, with no zero-point energy unless they say so. PET-MAD ran with D3 dispersion. The slab is Al64Cu24, with its lowest 48 atoms held, in a cell of 1.46 nm² by 25 Å, with a dipole correction. Its k-mesh is 3×3 for structures and 3×3 for energies, which are extrapolated from a Gaussian smearing of 0.2 eV. Each energy had a search for lower electronic states. rev-vdW-DF2's also tested for a magnet, and the other methods have spin only where it found one. In a bond or a structure the slab's atoms are marked (s) and the layer's (l), and z is from the slab's highest atom under the layer alone. Atoms count as bonded within 1.22 times the sum of their covalent radii plus 0.1 Å, and hollows of different stacking aren't told apart. Wavenumbers are with the slab held still, so by the reduced mass the stretch of a bond to one of its atoms is too low, by up to about half where that atom is much the lighter. The layer is held still too, so the stretch of a heavy atom's bond to one of its light atoms can be several times too low. The layer's copies are spectators, and whatever the equation names is added to them. Every structure has that same count, which stay whole on the slab but are arranged anew, and its energy is taken against the layer alone, as its own search arranged it, which needn't be the lowest way. What is added can squeeze the spectators into the rest of a small cell, which can cost more than on a wide face at this coverage. Only a metal atom that is added, bare or in a complex, may bond to spectators, and not if one of its ligands is their like. Any other bond to one counts as another species, and so as another step. Whether such a layer would form, or last at a process's temperature, isn't tested here.", "the_layer_alone_in_rev-vdW-DF2": {"copies_by_their_bonds": {"N to 3 Al": 8, "N to 3 Al and 1 Cu": 4}, "it_rebuilds_the_face": "It moves atoms of the slab by up to about 1.5 Å."}, "known_errors": ["Against 9 binding energies of H, O and small molecules on Ru, Rh and Ir, derived from measurements, the mean absolute error was 0.33 eV (29% of the mean size) in rev-vdW-DF2, 0.49 (43%) in r²SCAN+rVV10, 0.33 (29%) in optB88-vdW and 0.29 (25%) in RPBE. In rev-vdW-DF2, all of them were too strong. RPBE's error is mostly that of NH₃ and two alkanes, which it binds too weakly or not at all. In rev-vdW-DF2, 7 differences between them of over 0.2 eV (0.61 on average) were 25% off, and 100% had the right sign. So rev-vdW-DF2 missed our pass mark (0.2 eV and 25%, with differences under 50% off and 85% right in sign). Trends between faces are barely tested. No measured case had a halogen, a precursor or a large ligand, or was on Mo or a compound.", "That check is of clean faces. Among spectators only two values were checked, water's binding among O on Ru and CO's barrier to burning among O on Rh (with 0.44 of a layer, against the measured 0.5), and the mean absolute error was 0.18 eV (20% of the mean size) in rev-vdW-DF2, 0.33 (37%) in r²SCAN+rVV10, 0.18 (21%) in optB88-vdW and 0.27 (30%) in RPBE. These are too few for a pass.", "A lower arrangement may exist. A fragment that is no step's reactant has seldom had such a start.", "Of 161 random states and tops on covered faces, a search twice as long from another seed found one lower by over 0.1 eV for 29 (18%), by 1.12 eV at most, and only a higher one for 25. It found one for 1 of the 2 that had none.", "In 14 random cases with no spin in the narrower cells, VASP's r²SCAN+rVV10 gave the saddles' heights over their two ends within 0.008 eV of this program's on average (1.0% of their mean size), and 0.04 eV at worst."], "search": "The learned potential PET-MAD relaxed 120 starts, and then 128 changes to the lowest. Some were set aside, as it bonded to a spectator (6 starts); one of the slab's atoms left its site (5 starts); it broke up (1 start); two spectators came within bonding distance (1 start). Another learned potential relaxed the lowest again. DFT relaxed 3 of the proposed structures.", "reaction": "4 CH4(g) → CH3CH(CH2)CH3* + 3.5 H2(g)", "its_energy_eV": {"covered": {"rev-vdW-DF2": 1.89, "r²SCAN+rVV10": 2.02, "optB88-vdW": 1.74, "RPBE": 3.12, "range": "1.38 eV, 63% of their mean size (0.28 eV without RPBE)", "signs": "agree"}, "clean": {"rev-vdW-DF2": 1.97, "r²SCAN+rVV10": 2.29, "optB88-vdW": 1.87, "RPBE": 2.99}}, "rise_from_the_clean_face_eV": {"rev-vdW-DF2": -0.08, "r²SCAN+rVV10": -0.27, "optB88-vdW": -0.13, "RPBE": 0.12, "range": "0.39 eV, 260% of their mean size (0.19 eV without RPBE)", "signs": "differ, but only by RPBE's"}, "in_rev-vdW-DF2": {"bonded": "C to 1 Al", "bonded_on_the_clean_face": "C to 1 Al", "bonds_to_the_slab_Å": {"C1–Al(s)": [1.99]}, "own_bonds_Å": {"C1–C4": 1.54, "C4–C6": 1.53, "C4–C10": 1.53}, "bader_charge_e": -0.75, "bader_charges_e": {"C1": -0.68, "C4": 0.09, "C6": 0.01, "C10": 0.02}, "work_function_eV": {"the_layer_alone": 4.26, "with_it": 3.95}, "to_the_nearest_spectators_Å": ["H7–N(l) 2.95", "C1–N(l) 3.29", "C1–N(l) 3.31"], "structure_Å": "C1 0.00 0.00 1.48; H2 0.36 -1.05 1.50; H3 0.84 0.60 1.08; C4 -0.29 0.46 2.93; H5 0.60 0.23 3.55; C6 -0.53 1.97 3.01; H7 0.32 2.54 2.57; H8 -0.65 2.30 4.05; H9 -1.45 2.26 2.48; C10 -1.48 -0.30 3.53; H11 -2.42 -0.05 2.99; H12 -1.63 -0.03 4.58; H13 -1.34 -1.39 3.46; Al(s) -1.59 -0.03 0.30; N(l) 0.61 3.21 -0.28; N(l) -2.53 -1.58 0.10; N(l) -2.36 1.61 -0.18"}, "doubts": ["Some of these results are doubtful; see the notes after them."], "notes_on_the_results": {"doubts": ["CH3CH(CH2)CH3*, with the layer, moves an atom of the slab by about 1.97 Å, so it doesn't simply lie on the face as that was cut."]}, "run_times": ["a search for a fragment's layers with the learned potential PET-MAD (112 atoms): 2,345 s on 16 vCPUs (AMD EPYC).", "anneals by molecular dynamics, and relaxations with a learned potential, and not DFT (100 atoms): 89 s on one shared H100.", "relaxations with a learned potential, and not DFT, 2 runs (100 to 113 atoms): 1 to 2 s each on one shared H100.", "rev-vdW-DF2 relaxation of a slab in our DFT code, 8 runs (100 to 113 atoms): 64 to 545 s each on 16 vCPUs (AMD EPYC, Intel Xeon).", "rev-vdW-DF2 single point on a slab in our DFT code, with a search for lower electronic states, 4 runs (100 to 113 atoms): 45 to 1,477 s each on 16 vCPUs (AMD EPYC, Intel Xeon).", "a search for a fragment's poses with the learned potential PET-MAD (101 atoms): 1,147 s on 16 vCPUs (AMD EPYC).", "a search for a fragment's poses among spectators with the learned potential PET-MAD (113 atoms): 1,142 s on 16 vCPUs (AMD EPYC).", "r²SCAN+rVV10 single point on a slab in our DFT code, with a search for lower electronic states, 2 runs (100 to 113 atoms): 128 to 147 s each on 16 vCPUs (AMD EPYC).", "optB88-vdW single point on a slab in our DFT code, with a search for lower electronic states, 2 runs (100 to 113 atoms): 54 to 57 s each on 16 vCPUs (AMD EPYC).", "RPBE single point on a slab in our DFT code, with a search for lower electronic states, 2 runs (100 to 113 atoms): 45 to 65 s each on 16 vCPUs (AMD EPYC, Intel Xeon).", "rev-vdW-DF2 force constants of an adsorbate by finite differences in our DFT code, 3 runs (113 atoms): 856 to 1,137 s each on 16 vCPUs (AMD EPYC)."]}